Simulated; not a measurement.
{"material": "NiSb on ZnO(10-10)", "family": "contacts to zinc oxide and gallium oxide", "design": {"semiconductor": "ZnO", "face": "(10-10)", "contact": "NiSb"}, "name": "NiSb on ZnO(10-10)", "semiconductor": "ZnO", "semiconductor_face": "(10-10)", "contact": "NiSb", "contact_structure": "NiAs type", "contact_space_group": "P6_3/mmc", "spin": "none, so any magnetic order is left out", "terminating_element": null, "segregated_element": null, "method": "Periodic cells of alternating semiconductor and contact, each with two interfaces and its own orientation of the contact, which takes the strain. The learned potential PET-MAD chose each cell's endings and arrangement. Our DFT code then relaxed all but the semiconductor's middle in r²SCAN (PAW, 480 eV). A barrier joins r²SCAN's Fermi level to the bulk's HSE06 band edges through the electrostatic potential in that middle, with spin–orbit coupling in the valence edge. It and the interface energy are means of the cell's two interfaces. The interface energy is against the bulk semiconductor and the strained contact, whose strain energy is the learned potential's, at the chemical potentials given, which are in the middle of any range that is left free, and against the pure element for any added atoms. That with no reservoir has each cell at the potentials that favour it least, of those that the two crystals allow. A relaxation has settled once its forces are under 0.12 eV/Å and the next step promises under 0.03 eV, or once they are under 0.35 eV/Å and two steps have gained under 0.03 eV.", "check_against_measurements": {"summary": "This method failed its comparison with measurements on such contacts. Against published electron barriers of 28 contacts on ZnO and β-Ga₂O₃, it was 0.57 eV off (root mean square), and 0.28 eV too low on average. The difference between two contacts was 0.75 eV off, which is worse than the 0.25 eV of predicting none, as it makes barriers vary with the metal far more than measured ones do. Compounds and interface energies are unchecked. That comparison came before the search was made to favour stoichiometric faces, and a rerun of most of its cases was still worse than predicting none. The calculated gaps of ZnO and β-Ga₂O₃ are only 2.50 and 4.19 eV, against a measured 3.35 (as quoted in Allen's thesis, University of Canterbury, 2008) and 4.88 (as quoted by Mock et al., Physical Review B 96, 245205, 2017), so hole barriers are probably too low. So these values are this method's, and aren't known to be a real contact's.", "properties": {}}, "notes": ["with one cell, the barrier is that of the arrangement found, and another search could give a different one", "every interface is clean and at 0 K; the search lets the outer 3 to 4 Å of each crystal mix, which for a reactive metal can take up most or all of the contact, as that may be only 11 Å thick", "the search is short and can miss the lowest arrangement, and the barriers have no image lowering or band bending", "the k-mesh is shifted to leave out the zone's centre, so states at a band's very edge aren't sampled; a negative barrier means that the Fermi level lies in the band, and its size is rough", "VASP supplied the band edges' small steps from the k-mesh to the true extrema, and the spin–orbit shift", "in choosing the cells, any more or less O than a stoichiometric face has was priced at whichever end of the semiconductor's range of chemical potentials favours it least"], "caution": "Some of these results are doubtful; see the notes after them.", "electron_barrier_eV": 0.06, "hole_barrier_eV": 2.44, "hse06_band_gap_eV": 2.5, "interface_energy_J_per_m2": 1.21, "interface_energy_with_no_reservoir_J_per_m2": 1.36, "values_are": "means over the cells", "cells_without_a_result": 0, "barrier_standard_error_eV": 0.27, "barrier_standard_error_is": "from the 0.27 eV by which such a contact's cells usually scatter", "chemical_potentials_against_the_elements_eV": {"Zn": -1.64, "O": -1.64, "Ni": -0.25, "Sb": -0.25}, "cells": [{"contact_face": "(0001)", "contact_strains_percent": [6.4, -4.9], "area_angstrom2": 67.7, "formula": "Ni25O64Sb30Zn64", "electron_barrier_eV": 0.06, "hole_barrier_eV": 2.44, "interface_energy_J_per_m2": 1.21, "k_mesh": [4, 4, 1], "largest_force_eV_per_angstrom": 0.113, "relaxation_settled": true, "thickest_mixed_layer_angstrom": 0.0, "contact_atoms": 55, "contact_atoms_over_3.6_angstrom_from_the_semiconductors": 45, "structure_from_the_learned_potential": {"lattice_angstrom": [[-6.478, 0.0, 0.0], [-3.239, -10.451, 0.0], [1.006, -0.551, 37.867]], "species": ["Sb", "Sb", "Sb", "Sb", "Sb", "Ni", "Ni", "Ni", "Ni", "Ni", "Sb", "Sb", "Sb", "Sb", "Sb", "O", "O", "Zn", "Zn", "O", "Zn", "O", "Zn", "Zn", "Zn", "Zn", "O", "O", "Zn", "O", "O", "O", "O", "O", "O", "Zn", "Zn", "Zn", "Zn", "O", "O", "O", "O", "Zn", "Zn", "Zn", "Zn", "Zn", "O", "Zn", "O", "Zn", "O", "Zn", "O", "Zn", "O", "Zn", "O", "Zn", "O", "Zn", "O", "Zn", "O", "Zn", "O", "Zn", "O", "Zn", "O", "Zn", "O", "Zn", "O", "Zn", "O", "Zn", "O", "Zn", "O", "Zn", "O", "Zn", "O", "Zn", "O", "Zn", "O", "Zn", "O", "Zn", "O", "Zn", "O", "Zn", "O", "Zn", "O", "Zn", "O", "Zn", "O", "Zn", "O", "Zn", "O", "Zn", "O", "Zn", "O", "Zn", "Zn", "Zn", "Zn", "O", "O", "O", "O", "Zn", "Zn", "Zn", "Zn", "O", "O", "O", "O", "O", "O", "Zn", "O", "O", "Zn", "Zn", "Zn", "Zn", "O", "Zn", "O", "Zn", "Zn", "O", "O", "Sb", "Sb", "Sb", "Sb", "Sb", "Ni", "Ni", "Ni", "Ni", "Ni", "Sb", "Sb", "Sb", "Sb", "Sb", "Ni", "Ni", "Ni", "Ni", "Ni", "Sb", "Sb", "Sb", "Sb", "Sb", "Ni", "Ni", "Ni", "Ni", "Ni", "Sb", "Sb", "Sb", "Sb", "Sb", "Ni", "Ni", "Ni", "Ni", "Ni"], "cartesian_positions_angstrom": [[-2.714, -6.819, -15.107], [-2.724, -2.7, -15.098], [-5.946, -0.557, -15.097], [-5.957, -8.97, -15.076], [-5.955, -4.77, -15.036], [-3.694, -8.892, -13.887], [-3.718, -0.636, -13.886], [-6.942, -2.62, -13.826], [-6.967, -6.91, -13.798], [-3.745, -4.768, -13.752], [-1.492, -0.523, -12.74], [-1.479, -4.718, -12.709], [-7.992, -9.006, -12.638], [-4.741, -6.945, -12.62], [-4.744, -2.575, -12.557], [-4.873, -1.969, -10.416], [-4.867, -7.215, -10.377], [-8.086, -10.411, -10.302], [-8.08, -5.285, -10.161], [-8.121, -7.192, -10.158], [-1.606, -0.14, -10.123], [-1.645, -2.05, -10.128], [-4.849, -5.344, -9.923], [-6.516, -7.874, -9.39], [-6.481, -2.614, -9.367], [-3.23, -7.878, -9.367], [-6.467, -9.846, -9.336], [-3.225, -9.848, -9.332], [-3.271, -2.616, -9.351], [-3.235, -4.595, -9.295], [-6.456, -4.592, -9.28], [-6.459, -7.229, -7.504], [-3.265, -7.226, -7.492], [-6.455, -1.998, -7.484], [-3.27, -1.996, -7.475], [-3.247, -0.021, -7.436], [-6.466, -0.024, -7.432], [-3.226, -5.253, -7.39], [-6.485, -5.257, -7.384], [-4.857, -9.842, -6.542], [-8.095, -9.814, -6.536], [-4.855, -4.608, -6.52], [-1.618, -4.586, -6.52], [-1.622, -2.597, -6.56], [-8.098, -7.836, -6.562], [-4.864, -7.863, -6.53], [-4.865, -2.627, -6.514], [-1.62, -5.226, -4.642], [-8.097, -7.206, -4.692], [-4.858, -5.232, -4.641], [-4.859, -7.209, -4.677], [-8.097, -10.444, -4.656], [-4.859, -1.972, -4.665], [-4.858, -10.455, -4.654], [-1.619, -1.984, -4.686], [-3.239, -7.831, -3.74], [-3.239, -9.811, -3.74], [-6.478, -7.831, -3.74], [-6.478, -9.811, -3.74], [-6.478, -2.605, -3.74], [-6.478, -4.585, -3.74], [-3.239, -2.605, -3.74], [-3.239, -4.585, -3.74], [-6.478, -5.218, -1.87], [-6.478, -7.198, -1.87], [-3.239, -5.218, -1.87], [-3.239, -7.198, -1.87], [-6.478, -10.444, -1.87], [-3.239, -1.973, -1.87], [-3.239, -10.444, -1.87], [-6.478, -1.973, -1.87], [-8.097, -7.831, -0.935], [-8.097, -9.811, -0.935], [-4.858, -7.831, -0.935], [-4.858, -9.811, -0.935], [-4.858, -2.605, -0.935], [-4.858, -4.585, -0.935], [-1.619, -2.605, -0.935], [-1.619, -4.585, -0.935], [-4.858, -5.218, 0.935], [-4.858, -7.198, 0.935], [-1.619, -5.218, 0.935], [-8.097, -7.198, 0.935], [-4.858, -10.444, 0.935], [-1.619, -1.973, 0.935], [-8.097, -10.444, 0.935], [-4.858, -1.973, 0.935], [-6.478, -7.831, 1.87], [-6.478, -9.811, 1.87], [-3.239, -7.831, 1.87], [-3.239, -9.811, 1.87], [-3.239, -2.605, 1.87], [-3.239, -4.585, 1.87], [-6.478, -2.605, 1.87], [-6.478, -4.585, 1.87], [-3.239, -5.218, 3.74], [-3.239, -7.198, 3.74], [-6.478, -5.218, 3.74], [-6.478, -7.198, 3.74], [-3.239, -10.444, 3.74], [-6.478, -1.973, 3.74], [-6.478, -10.444, 3.74], [-3.239, -1.973, 3.74], [-4.859, -7.843, 4.642], [-4.858, -9.821, 4.676], [-8.097, -7.838, 4.644], [-8.097, -9.818, 4.692], [-1.619, -2.616, 4.655], [-1.619, -4.596, 4.685], [-4.858, -2.603, 4.658], [-4.858, -4.584, 4.664], [-4.852, -5.236, 6.513], [-1.615, -0.022, 6.53], [-4.857, 0.006, 6.562], [-8.093, -5.208, 6.559], [-8.098, -7.197, 6.521], [-4.861, -7.217, 6.52], [-4.859, -1.971, 6.537], [-1.62, -1.999, 6.541], [-3.232, -7.865, 7.386], [-6.489, -7.862, 7.393], [-3.25, -2.63, 7.435], [-6.469, -2.628, 7.437], [-6.446, -4.604, 7.473], [-3.26, -4.606, 7.479], [-6.451, -9.835, 7.492], [-3.259, -9.838, 7.502], [-3.263, -7.199, 9.28], [-6.482, -7.203, 9.295], [-6.444, -5.222, 9.35], [-3.251, -2.004, 9.334], [-6.489, -2.001, 9.337], [-3.238, -5.22, 9.36], [-3.25, -0.032, 9.37], [-6.444, -0.028, 9.388], [-4.869, -7.946, 9.932], [-1.596, -4.66, 10.124], [-1.632, -2.75, 10.122], [-8.078, -9.798, 10.154], [-8.116, -7.891, 10.158], [-4.87, -2.572, 10.299], [-4.852, -9.82, 10.383], [-4.842, -4.576, 10.407], [-4.959, -5.208, 12.553], [-4.961, -9.583, 12.625], [-4.951, -1.19, 12.643], [-8.223, -7.354, 12.712], [-1.734, -3.16, 12.74], [-5.959, -7.417, 13.758], [-9.209, -9.543, 13.802], [-2.76, -5.254, 13.827], [-5.984, -3.273, 13.887], [-2.773, -1.078, 13.893], [-3.747, -7.403, 15.035], [-0.507, -1.155, 15.077], [-3.755, -3.196, 15.098], [-6.976, -5.34, 15.095], [-6.988, -9.458, 15.114], [-9.206, -9.473, 16.38], [-5.976, -7.405, 16.381], [-2.717, -5.334, 16.386], [-5.976, -3.21, 16.428], [-2.727, -1.147, 16.424], [-8.198, -7.401, 17.669], [-4.955, -5.32, 17.648], [-1.724, -3.239, 17.677], [-4.964, -1.119, 17.668], [-4.957, -9.492, 17.651], [-9.208, -9.489, 18.924], [-5.962, -7.404, 18.932], [-2.735, -5.318, 18.936], [-5.963, -3.231, 18.943], [-2.731, -1.136, 18.933], [-3.739, -7.404, 20.217], [-6.975, -5.32, 20.196], [-3.739, -3.231, 20.222], [-0.494, -1.145, 20.194], [-6.971, -9.478, 20.194], [-9.203, -9.51, 21.446], [-5.964, -7.387, 21.488], [-2.716, -5.32, 21.49], [-5.976, -3.248, 21.481], [-2.718, -1.122, 21.441]]}, "structure_relaxed_in_r2scan": {"lattice_angstrom": [[-6.478, 0.0, 0.0], [-3.239, -10.451, 0.0], [1.007, -0.584, 37.973]], "species": ["Sb", "Sb", "Sb", "Sb", "Sb", "Ni", "Ni", "Ni", "Ni", "Ni", "Sb", "Sb", "Sb", "Sb", "Sb", "O", "O", "Zn", "Zn", "O", "Zn", "O", "Zn", "Zn", "Zn", "Zn", "O", "O", "Zn", "O", "O", "O", "O", "O", "O", "Zn", "Zn", "Zn", "Zn", "O", "O", "O", "O", "Zn", "Zn", "Zn", "Zn", "Zn", "O", "Zn", "O", "Zn", "O", "Zn", "O", "Zn", "O", "Zn", "O", "Zn", "O", "Zn", "O", "Zn", "O", "Zn", "O", "Zn", "O", "Zn", "O", "Zn", "O", "Zn", "O", "Zn", "O", "Zn", "O", "Zn", "O", "Zn", "O", "Zn", "O", "Zn", "O", "Zn", "O", "Zn", "O", "Zn", "O", "Zn", "O", "Zn", "O", "Zn", "O", "Zn", "O", "Zn", "O", "Zn", "O", "Zn", "O", "Zn", "O", "Zn", "O", "Zn", "Zn", "Zn", "Zn", "O", "O", "O", "O", "Zn", "Zn", "Zn", "Zn", "O", "O", "O", "O", "O", "O", "Zn", "O", "O", "Zn", "Zn", "Zn", "Zn", "O", "Zn", "O", "Zn", "Zn", "O", "O", "Sb", "Sb", "Sb", "Sb", "Sb", "Ni", "Ni", "Ni", "Ni", "Ni", "Sb", "Sb", "Sb", "Sb", "Sb", "Ni", "Ni", "Ni", "Ni", "Ni", "Sb", "Sb", "Sb", "Sb", "Sb", "Ni", "Ni", "Ni", "Ni", "Ni", "Sb", "Sb", "Sb", "Sb", "Sb", "Ni", "Ni", "Ni", "Ni", "Ni"], "cartesian_positions_angstrom": [[-2.728, -6.837, -15.16], [-2.731, -2.695, -15.134], [-5.953, -0.556, -15.142], [-5.965, -8.972, -15.132], [-5.958, -4.772, -15.082], [-3.686, -8.906, -13.944], [-3.716, -0.624, -13.917], [-6.914, -2.616, -13.876], [-6.967, -6.91, -13.855], [-3.713, -4.782, -13.826], [-1.472, -0.519, -12.746], [-1.439, -4.702, -12.733], [-7.975, -8.981, -12.638], [-4.725, -6.942, -12.641], [-4.719, -2.558, -12.552], [-4.875, -1.922, -10.394], [-4.875, -7.216, -10.342], [-8.093, -10.379, -10.287], [-8.078, -5.246, -10.167], [-8.121, -7.148, -10.133], [-1.612, -0.116, -10.121], [-1.645, -2.027, -10.097], [-4.844, -5.33, -9.973], [-6.518, -7.851, -9.38], [-6.472, -2.591, -9.365], [-3.236, -7.852, -9.367], [-6.472, -9.827, -9.322], [-3.231, -9.826, -9.318], [-3.283, -2.591, -9.346], [-3.244, -4.574, -9.298], [-6.441, -4.571, -9.283], [-6.462, -7.215, -7.479], [-3.267, -7.212, -7.472], [-6.454, -1.985, -7.465], [-3.276, -1.983, -7.455], [-3.249, -0.011, -7.439], [-6.467, -0.013, -7.437], [-3.229, -5.243, -7.409], [-6.481, -5.245, -7.403], [-4.858, -9.834, -6.533], [-8.097, -9.803, -6.528], [-4.854, -4.6, -6.514], [-1.618, -4.58, -6.524], [-1.623, -2.592, -6.566], [-8.101, -7.825, -6.559], [-4.865, -7.855, -6.529], [-4.867, -2.622, -6.507], [-1.62, -5.222, -4.653], [-8.097, -7.201, -4.682], [-4.858, -5.233, -4.646], [-4.859, -7.208, -4.666], [-8.097, -10.442, -4.661], [-4.859, -1.968, -4.654], [-4.858, -10.456, -4.658], [-1.62, -1.983, -4.681], [-3.239, -7.831, -3.74], [-3.239, -9.811, -3.74], [-6.478, -7.831, -3.74], [-6.478, -9.811, -3.74], [-6.478, -2.605, -3.74], [-6.478, -4.585, -3.74], [-3.239, -2.605, -3.74], [-3.239, -4.585, -3.74], [-6.478, -5.218, -1.87], [-6.478, -7.198, -1.87], [-3.239, -5.218, -1.87], [-3.239, -7.198, -1.87], [-6.478, -10.444, -1.87], [-3.239, -1.973, -1.87], [-3.239, -10.444, -1.87], [-6.478, -1.973, -1.87], [-8.097, -7.831, -0.935], [-8.097, -9.811, -0.935], [-4.858, -7.831, -0.935], [-4.858, -9.811, -0.935], [-4.858, -2.605, -0.935], [-4.858, -4.585, -0.935], [-1.619, -2.605, -0.935], [-1.619, -4.585, -0.935], [-4.858, -5.218, 0.935], [-4.858, -7.198, 0.935], [-1.619, -5.218, 0.935], [-8.097, -7.198, 0.935], [-4.858, -10.444, 0.935], [-1.619, -1.973, 0.935], [-8.097, -10.444, 0.935], [-4.858, -1.973, 0.935], [-6.478, -7.831, 1.87], [-6.478, -9.811, 1.87], [-3.239, -7.831, 1.87], [-3.239, -9.811, 1.87], [-3.239, -2.605, 1.87], [-3.239, -4.585, 1.87], [-6.478, -2.605, 1.87], [-6.478, -4.585, 1.87], [-3.239, -5.218, 3.74], [-3.239, -7.198, 3.74], [-6.478, -5.218, 3.74], [-6.478, -7.198, 3.74], [-3.239, -10.444, 3.74], [-6.478, -1.973, 3.74], [-6.478, -10.444, 3.74], [-3.239, -1.973, 3.74], [-4.859, -7.846, 4.645], [-4.857, -9.821, 4.668], [-8.097, -7.836, 4.652], [-8.097, -9.816, 4.686], [-1.619, -2.619, 4.656], [-1.619, -4.597, 4.678], [-4.858, -2.602, 4.662], [-4.857, -4.581, 4.651], [-4.848, -5.235, 6.505], [-1.612, -0.02, 6.529], [-4.854, 0.014, 6.566], [-8.091, -5.208, 6.562], [-8.098, -7.198, 6.525], [-4.861, -7.214, 6.513], [-4.857, -1.964, 6.53], [-1.618, -1.996, 6.532], [-3.236, -7.86, 7.401], [-6.485, -7.857, 7.408], [-3.247, -2.627, 7.436], [-6.467, -2.625, 7.439], [-6.441, -4.597, 7.45], [-3.259, -4.598, 7.456], [-6.446, -9.827, 7.48], [-3.258, -9.83, 7.489], [-3.274, -7.19, 9.281], [-6.47, -7.193, 9.296], [-6.426, -5.206, 9.342], [-3.239, -1.985, 9.318], [-6.486, -1.985, 9.322], [-3.242, -5.206, 9.356], [-3.243, -0.016, 9.371], [-6.438, -0.015, 9.387], [-4.87, -7.925, 9.99], [-1.59, -4.649, 10.091], [-1.624, -2.74, 10.117], [-8.073, -9.762, 10.131], [-8.114, -7.858, 10.161], [-4.86, -2.552, 10.28], [-4.844, -9.819, 10.386], [-4.834, -4.535, 10.362], [-4.97, -5.208, 12.549], [-4.976, -9.585, 12.624], [-4.967, -1.168, 12.63], [-8.265, -7.369, 12.728], [-1.744, -3.16, 12.737], [-5.978, -7.411, 13.795], [-9.226, -9.536, 13.842], [-2.765, -5.242, 13.865], [-5.976, -3.247, 13.91], [-2.772, -1.074, 13.916], [-3.738, -7.391, 15.074], [-0.491, -1.156, 15.113], [-3.742, -3.188, 15.132], [-6.956, -5.321, 15.115], [-6.98, -9.462, 15.15], [-9.199, -9.497, 16.421], [-5.977, -7.413, 16.413], [-2.703, -5.38, 16.428], [-5.974, -3.227, 16.469], [-2.726, -1.186, 16.462], [-8.203, -7.425, 17.704], [-4.96, -5.345, 17.677], [-1.726, -3.257, 17.704], [-4.968, -1.148, 17.712], [-4.967, -9.516, 17.672], [-9.216, -9.488, 18.968], [-5.95, -7.426, 18.975], [-2.746, -5.307, 18.978], [-5.949, -3.248, 18.985], [-2.731, -1.145, 18.977], [-3.731, -7.394, 20.265], [-6.964, -5.312, 20.248], [-3.73, -3.223, 20.29], [-0.488, -1.134, 20.241], [-6.966, -9.479, 20.253], [-9.205, -9.512, 21.484], [-5.973, -7.361, 21.532], [-2.713, -5.337, 21.534], [-5.987, -3.243, 21.53], [-2.72, -1.105, 21.491]]}}], "notes_on_the_results": {"notes": ["at electron barriers under 0.37 eV the Fermi level is inside r²SCAN's own conduction band, whose electrons may hold the barrier up", "the search could add or remove atoms at the chemical potentials given, as if from a reservoir, and the interface energy includes what that gained; had the two crystals been their only source, with pure elements left over, the same cells would give 1.36 J/m², or less if those elements reacted in turn"]}, "run_times": ["structure search with the learned potential PET-MAD (183 atoms): 907 s on 16 vCPUs (AMD EPYC).", "r²SCAN relaxation in our DFT code (183 atoms): 380 s on 16 vCPUs (Intel Xeon).", "r²SCAN single point in our DFT code (183 atoms): 2,623 s on 16 vCPUs (Intel Xeon)."]}